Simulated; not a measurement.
{"formula": "C7H8N2O2", "space_group": "P-1", "property": "spin–orbit splittings at the band edges", "method": {"name": "r²SCAN with spin–orbit coupling", "program": "dft", "known_error": "In our tests on 11 semiconductors with no atom heavier than tellurium, r²SCAN's split-off energies were typically 5% under the measured ones (in Carrier and Wei, arXiv:cond-mat/0403409), while its gaps are usually too narrow, and its spin splittings have had only one test against measurement (Sakano et al., arXiv:1205.3005)."}, "notes": ["The bands, and so the gap, were made self-consistent with spin–orbit coupling, with no atom moved.", "The crystal has an inversion, which with time reversal keeps every level twofold, so no band's spins are split.", "Coordinates of k are in the reciprocal axes of the conventional cell.", "The remaining notes are on the crystal's structure and ground state.", "In a crystal of molecules, the gap in r²SCAN+rVV10 was typically 35 to 45% narrower than by G₀W₀ in our tests."], "structure": {"cell": {"a": 4.289, "b": 9.057, "c": 10.174, "alpha": 111.86, "beta": 94.7, "gamma": 105.92}, "sites": [["C", "2i", 0.0643, 0.0741, 0.2888], ["C", "2i", 0.0698, 0.7953, 0.6438], ["C", "2i", 0.1834, 0.9754, 0.34], ["C", "2i", 0.1951, 0.8963, 0.1059], ["C", "2i", 0.2654, 0.8596, 0.2209], ["C", "2i", 0.3653, 0.5378, 0.8499], ["C", "2i", 0.4069, 0.5084, 0.6987], ["H", "2i", 0.0875, 0.7659, 0.5311], ["H", "2i", 0.2129, 0.9876, 0.4501], ["H", "2i", 0.1189, 0.5432, 0.864], ["H", "2i", 0.2166, 0.8467, -0.0059], ["H", "2i", 0.3466, 0.5901, 0.5374], ["H", "2i", 0.3668, 0.7638, 0.2234], ["H", "2i", 0.4537, 0.3413, 0.075], ["H", "2i", 0.4081, 0.4367, 0.8736], ["O", "2i", 0.0727, 0.0264, 0.1458], ["O", "2i", 0.4646, 0.5953, 0.3707], ["N", "2i", 0.1676, 0.7182, 0.7143], ["N", "2i", 0.3, 0.6002, 0.6383]], "relaxed_in": "r²SCAN+rVV10", "starting_structure": "a measured one from the Crystallography Open Database"}, "values": {"r²SCAN_gap_without_the_coupling_eV": 2.59, "r²SCAN_gap_with_the_coupling_eV": 2.59, "valence_top_at": "near k = (0.5, −0.08, 0.08)", "conduction_bottom_at": "near k = (0.02, 0.23, 0.17)", "valence_spin_splitting_meV": 0, "valence_spin_splitting_coefficient_α_eV_Å": 0, "conduction_spin_splitting_meV": 0, "conduction_spin_splitting_coefficient_α_eV_Å": 0}, "ground_state": {"method": "r²SCAN+rVV10", "program": "dft", "energy_above_hull_meV_per_atom": 284, "magnetic_order": "none"}, "notes_on_the_results": {"notes": ["Without the coupling, neither edge is a threefold level that lies clear of the other bands, so no split-off energy is given.", "The remaining notes are on the crystal's structure and ground state.", "Its volume ends 10% smaller than in the measured structure from which it began. The calculation leaves out thermal and zero-point expansion."]}, "run_times": {"this_property": ["r²SCAN single point, 2 runs (38 atoms): 6 s (36 k-points) and 12 s (120 k-points) on 16 vCPUs (AMD EPYC).", "r²SCAN single point with band energies, 3 runs (38 atoms, 36 k-points): from 7 s (bands at 15 k-points) to 12 s (bands at 68 k-points) on 16 vCPUs (AMD EPYC), summing to 28 s.", "r²SCAN+SOC single point with band energies (38 atoms, 36 k-points, with a search for the band edges over many further k-points): 16 s on 16 vCPUs (AMD EPYC).", "Together these used 17 vCPU-minutes."]}}